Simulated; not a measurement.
{"formula": "In2Te3", "space_group": "I4_1md", "property": "point defect", "of": {"defect": "interstitial Te"}, "method": {"name": "r²SCAN+rVV10 supercell at one k-point, searched from several starting structures in PBEsol, corrected for its size, and set against HSE06's band edges", "program": "VASP 6.6.1, with our DFT code for the band edges and the permittivity, and pydefect 0.10.1 for the correction"}, "notes": ["Charges from 0 to −2 were calculated, in a supercell of 50 atoms whose images lie 12.4 Å apart. There, at one mean-value k-point, away from Γ, VASP relaxed eleven defect structures with PBEsol, and then, with r²SCAN+rVV10, the best at each charge that the defect held. A relaxation stops, often at its first step in the second functional, once it is predicted to gain under 4 meV more in the first or 8 meV in the second, and that gain is counted. One that runs out of steps may have up to 50 meV left. The size correction (after Kumagai and Oba) uses a static permittivity of 8.1 to 9.8 by axis.", "Each charge's spin was chosen at a k-point that splits degenerate levels, and in PBEsol unless another came close there, so a higher one may be the true one. Only its likeliest places were calculated, so a lower one may have been missed. Only the nearest neighbours are listed, so longer bonds may be left out.", "The remaining notes are on the crystal's structure and ground state.", "The gap in r²SCAN+rVV10 is typically 20 to 30% too narrow, by our tests.", "With spin–orbit coupling a gap in r²SCAN+rVV10 is usually too narrow, so it needn't be nearer the real one than the gap without."], "caution": "The crystal's structure or ground state is in some doubt; see the notes after the results.", "values": {"host_band_gap_eV": 1.92, "stable_charges": [0, -2], "further_charges_may_be_stable": true, "transition_levels": [{"charges": "0/-2", "above_valence_band_eV": 1.49, "below_conduction_band_eV": 0.43}], "formation_energy_with_fermi_level_at_valence_band_top_eV": {"0": 0.31, "-1": 1.95, "-2": 3.29}, "formation_energy_with_fermi_level_in_mid_gap_eV": 0.31, "growth_for_these_energies": {"favours_the_defect": "most", "chemical_potentials_from_elements_at_0_K_eV": {"Te": -0.05}, "in_equilibrium_with": ["the phases into which the crystal would decompose, in its place", "solid In₇Te₁₀ from the Materials Project", "solid In₂Te₅ (structure by analogy)"]}, "capture_of_a_carrier": {"charge_before": -2, "captures": "hole", "zero_phonon_line_eV": 1.35, "relaxation_energy_eV": 0.34, "mean_phonon_energy_meV": 10, "huang_rhys_factor": 32.4, "classical_barrier_to_nonradiative_capture_eV": 0.75, "emission_peak_if_radiative_eV": 1.01, "emission_width_at_300_K_eV": 0.31}}, "structure": {"cell": {"a": 8.071, "c": 12.424}, "sites": [["In", "8b", 0, 0.2342, 0], ["Te", "4a", 0, 0, 0.6119], ["Te", "8b", 0, 0.2385, 0.2251]], "relaxed_in": "r²SCAN+rVV10", "starting_structure": "a calculated one from the Alexandria database"}, "ground_state": {"method": "r²SCAN+rVV10", "program": "our DFT code", "energy_above_hull_meV_per_atom": 39, "magnetic_order": "none"}, "notes_on_the_results": {"notes": ["Aligned by the mean electrostatic potential, HSE06's valence-band top lies 0.21 eV below r²SCAN+rVV10's, and its conduction-band bottom 0.22 eV above r²SCAN+rVV10's, whose gap is 1.48 eV with the supercell's settings. These values leave out spin–orbit coupling, which narrows the ground state's gap by 0.21 eV. Unless it is said below, a deep level stays put while those edges move, so its depth changes by that edge's shift.", "The level (0/−2) takes more than one electron at once (negative U), and there the charge −1 lies 0.14 eV higher.", "At a charge of −2, it has 2 In at 2.82 to 2.86 Å and 1 Te at 3.34 Å, and one Te atom has moved 2.1 Å away from it. At a charge of 0, it has 1 In at 2.75 Å and 1 Te at 2.78 Å, and one Te atom has moved 1.2 Å away from it.", "These energies put the crystal 33 meV per atom above its competing phases of other formulas, so it is taken as level with them, which narrows the chemical potentials' range or fixes them. From its element at 0 K, whatever else that would form, it costs 0.05 eV less.", "At a charge of −2 the defect can capture a hole from the valence-band top, which frees 1.35 eV. The atoms then move, by 6.6 amu^½ Å in mass-weighted distance, and give 0.34 eV to phonons, so the emission peaks at 1.01 eV. Of that relaxation, 0.05 eV is the correction for the cell's size, mostly for the ions' polarisation beyond it. The motion and its forces are only those within the cell. By the forces that set off that motion, the phonons' mean energy is 10 meV, and so the Huang–Rhys factor is 32. That makes the band 0.14 eV wide at half its height in the cold, and 0.31 eV at 300 K. The two states' parabolas cross 0.75 eV up, which is the classical barrier to capture without light. Any error in HSE06's gap passes into these energies. This capture is at the level (−1/−2), 1.35 eV above the valence-band top and 0.57 eV below the conduction-band bottom. That isn't among the levels above, since the state at a charge of −1 misses being stable by 0.14 eV where it comes nearest. In that state, with one unpaired electron and 79% of the atoms' spin on two Te, it has 2 In at 2.86 to 2.90 Å and 1 Te at 3.44 Å, and one Te atom has moved 1.9 Å away from it. Stiff modes rule the phonons' mean energy, so the Huang–Rhys factor is a lower bound. In our tests in GaN, this method's emission peaks were 0.15 to 0.9 eV too low.", "No run was made at a positive charge, since the search stops where PBEsol shows no level of the defect's own for more holes, so such a state isn't ruled out.", "With the Fermi level less than 0.27 eV below the conduction-band bottom its energy is below zero, so it would form until it had pushed the Fermi level back.", "The remaining notes are on the crystal's structure and ground state.", "The crystal lies 39 meV per atom above another structure of this formula, one from our own calculations in space group Cc."], "on_the_method": {"known_error": "This sort of defect wasn't checked systematically, but donors' levels deeper than 0.1 eV were 0.4 eV from measured ones on average, and anion vacancies' 0.6 eV; formation energies were 0.5 eV off for Schottky and Frenkel pairs, nearly all in halides, and a like calculation of neutral oxygen vacancies was 0.8 eV off."}}, "run_times": {"this_property": ["Our DFT code, r²SCAN single point, 2 runs (10 atoms): 11 s (3×3×3 k-mesh) and 19 s (5×5×5 k-mesh) on 4 vCPUs (AMD EPYC).", "Our DFT code, r²SCAN single point with band energies, 2 runs (10 atoms, 3×3×3 k-mesh): 14 s (bands at 8 k-points) and 30 s (bands at 37 k-points) on 4 vCPUs (AMD EPYC).", "Our DFT code, HSE06 single point with band energies (10 atoms, 3×3×3 k-mesh, bands at 1 k-point): 50 s on 16 vCPUs (AMD EPYC).", "Our DFT code, r²SCAN single point with band energies (10 atoms, 75 k-points, bands at 4 k-points): 13 s on 4 vCPUs (AMD EPYC).", "Our DFT code, r²SCAN DFPT Γ-point phonons, permittivity and Born charges with their ground state (10 atoms, 75 k-points, further k-points of its own for the field's response): 72 s on 16 vCPUs (AMD EPYC).", "pydefect, finite-size charge corrections, 14 runs: 2 to 3 s each on 4 vCPUs, summing to 34 s.", "Its runs, timed or not, include those on the perfect crystal, and any on an element, but not those behind its hull of competing phases."]}}